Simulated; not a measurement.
{"formula": "Ba2YAlS5", "space_group": "Cmc2_1", "property": "Bader charges", "method": {"name": "r²SCAN+rVV10, with Bader's analysis of the density", "program": "our DFT code", "known_error": "In our tests on over 100 crystals, our DFT code's and VASP's mean charges of an element differed by 0.01 e in the median, and by about 0.3 e at most, in perchlorates, where our DFT code's match a calculation with all the electrons."}, "notes": ["Sites are numbered by element in the order of the structure's list, and are given only where an element's atoms differ by 0.05 e or more.", "A Bader charge is not an oxidation state: in a salt it's usually smaller, and in an alloy it also counts how the atoms share the space.", "Our own script averages the atoms' charges, and gives any maximum of the density on a bond between two like atoms of a non-metal or metalloid to those atoms.", "The remaining notes are on the crystal's structure and ground state.", "The gap in r²SCAN+rVV10 is typically 20 to 30% too narrow, by our tests."], "structure": {"cell": {"a": 4.031, "b": 17.928, "c": 12.94}, "sites": [["Ba", "4a", 0, 0.1174, 0], ["Ba", "4a", 0, 0.1299, 0.3568], ["Y", "4a", 0, 0.2037, 0.6562], ["Al", "4a", 0, 0.4431, 0.258], ["S", "4a", 0, 0.042, 0.6654], ["S", "4a", 0, 0.2963, 0.0182], ["S", "4a", 0, 0.3196, 0.3042], ["S", "4a", 0, 0.349, 0.6761], ["S", "4a", 0, 0.498, 0.9069]], "relaxed_in": "r²SCAN+rVV10", "starting_structure": "a calculated one from the Alexandria database"}, "values": {"mean_charges_e": {"Ba": 1.49, "Y": 2.01, "Al": 2.32, "S": -1.46}, "charges_of_unlike_sites_e": {"S1": -1.55, "S2": -1.38, "S3": -1.51, "S4": -1.38, "S5": -1.49}, "mean_basin_volumes_Å3": {"Ba": 25.9, "Y": 14.5, "Al": 5.5, "S": 32.4}}, "ground_state": {"method": "r²SCAN+rVV10", "program": "our DFT code", "energy_above_hull_meV_per_atom": 24, "magnetic_order": "none"}, "run_times": {"this_property": ["Our DFT code, r²SCAN+rVV10 single point with Bader charges (18 atoms, 120 k-points): 16 s on 16 vCPUs (AMD EPYC)."]}}